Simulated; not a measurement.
{"defect": "a vacancy of O", "place": "0.7 Å into the amorphous Al₂O₃ from interface 1, orthorhombic Hf₀.₅Zr₀.₅O₂(100) under amorphous Al₂O₃", "stack": "orthorhombic Hf₀.₅Zr₀.₅O₂(100) on amorphous Al₂O₃", "series": ["the O vacancy in a stack of orthorhombic Hf₀.₅Zr₀.₅O₂(100) on amorphous Al₂O₃, by its depth at interface 1, orthorhombic Hf₀.₅Zr₀.₅O₂(100) under amorphous Al₂O₃"], "model": "The clean cell has 285 atoms and is 11.3 × 11.3 Å in the plane. It repeats 13 Å of orthorhombic Hf₀.₅Zr₀.₅O₂ and 11 Å of amorphous Al₂O₃, with no vacuum. The periodic stack has 13 Å of orthorhombic Hf₀.₅Zr₀.₅O₂(100), at its own lattice, and 11 Å of amorphous Al₂O₃, with two abrupt interfaces and no hydrogen. The crystal's longest axis is normal to the interfaces, so it is polarised along them, and not across them. The glass was melted and quenched between the crystal's faces, with springs to keep the crystal whole, on the learned potential NEP89, and then annealed on the learned potential PET-MAD, while a restraint kept the layers from polarising along the normal. This one was chosen from 8 that r²SCAN relaxed, by their energies, gaps, built-in fields and odd coordinations. It was made with Hf, of which Zr then replaced half, in an ordered pattern. r²SCAN aged it by keeping whichever of 322 local disturbances lowered it, and relaxed its atoms and its period. The disorder of so small a cell leaves a built-in field of about 0.3 V/nm in the orthorhombic Hf₀.₅Zr₀.₅O₂, in r²SCAN. It is one model of many possible local structures.", "method": "Plane-wave PAW DFT in our DFT code, with waves that fade out about a cutoff of 510 eV and end at 561, the one k-point (¼, ¼, ¼) and 0.01 eV of Gaussian smearing. The meta-GGA r²SCAN and the screened hybrid HSE06 each relaxed all the atoms, at a fixed lattice. The learned potential PET-MAD, which knows no charge, relaxed 36 starts near this site and proposed 8 forms. Rough neutral single points, and then the relaxed states' orbitals, suggested which charges could be stable with the Fermi level between about 0.0 and 5.8 eV on HSE06's scale below. No charge past ±4 was tried, nor past ±2 in a cell that differs from the clean one only by an O atom or an added H. r²SCAN relaxed the likeliest forms, and some that were built by rule, with the charge +2, +1 or 0. In each charge that it held, it also relaxed any new form among the lowest two that another learned potential found from those forms and 32 or more distortions. That search had two rounds, whose starts and forms are counted together, repeats included. The second had more and other distortions, and handed up to twice as many forms to r²SCAN. HSE06 relaxed the lowest of them and further starts, with the charge +2, +1 or 0. Each charge's lowest state was then solved again, in every functional, with a free spin and a search for lower electronic states. A charge counts only if it stays at the defect. Its periodic images are removed by this study's own solution of Komsa and Pasquarello's model, with a Gaussian charge and a fitted dipole between layers of calculated permittivity, lined up at the far atoms. As a check, HSE06 relaxed each state again in a cell of twice the area, without that search. A layer's band edges are calculated apart, in the same functional on a k-mesh, and lined up by the potential at its inner atoms. They are the bulk material's, and lack a thin layer's confinement, though a monolayer's are those of the lone sheet. A crystal's have r²SCAN's shift from spin–orbit coupling, which nothing else has, and a glass's lie in the tails of its bands. No energy has vibrations or temperature.", "known_errors": "Against 10 measured levels of dangling bonds at Si and SiC under SiO₂, HSE06 was 0.58 eV off on average (28% of the gap). That failed our check, as it did no better between like cases than predicting no change. On Si its +1/0 levels were on average 0.31 eV too low (28%), and its 0/−1 levels 0.13 eV too high (12%). On SiC those of a C adatom over a second-layer C, which may not be the measured centre, were 2.01 eV too high (62%). Against 46 measured levels of main-group defects in bulk crystals, placed in the middle of such stacks' channels, HSE06 gave a value for 43, and was 0.13 eV off on average (7% of the gap). That missed our marks, but beat predicting no change between like cases. Against 24 measured levels of transition metals placed likewise, HSE06 was 0.18 eV off on average (13% of the gap). That passed our check. Against 9 measured levels in insulators, which are less surely assigned, HSE06 gave a value for 7, and was 0.54 eV off on average (8% of the insulator's calculated gap), mostly too low. That missed our marks, but beat predicting no change between like cases. Against 36 measured valence offsets at insulators, HSE06 was 0.73 eV off on average (36% of their size), mostly too low. That missed our marks, but beat predicting no change between like cases. HSE06's isotropic hyperfine couplings were a median of 22% from 9 measured ones. That missed our marks, but beat predicting no change between like cases. A 4×4 k-mesh moved r²SCAN's formation energies of seven defects by up to 0.03 eV (about 1%) in a stack on Si that is 12 Å wide, and a Si vacancy's by 0.18 eV (about 5%) in one of 11 Å. The search for forms had one round unless the method says two, and it can miss a lower one, above all in a glass. After one round, a harder search put some charge over 0.1 eV lower in r²SCAN in 18 of 70 random defects, by 0.55 eV on average (19% of those formation energies) and up to 1.3. After two, a third round did so in 8 of 50 others, by 0.47 eV on average (23% of those formation energies) and up to 1.0. A state with fewer than two unpaired electrons had our DFT code's light search for lower electronic states, and its standard one lowered none of 180 such states. In 139 defects, VASP's r²SCAN levels on the same structures differed by 0.02 eV on average (0.8% of the first layer's HSE06 gap).", "notes": ["No vacancy was annealed. An ionic glass can close up around an ionised one, so charge +2 may reach lower forms, which would raise its levels. In two bulk cells of amorphous IGZO, anneals gained 0.5 to 0.9 eV, though much of that may have been the glass's own ageing.", "A level within about 1 eV of an edge of amorphous Al₂O₃ may be that of a carrier which the glass traps by itself, beside the defect.", "In HSE06 the valence band of amorphous Al₂O₃ reaches into the gap of orthorhombic Hf₀.₅Zr₀.₅O₂, to 0.36 eV, so a level or a Fermi level under that lies in that band."], "conventions": "Edges, levels and orbitals count from each functional's own valence edge of orthorhombic Hf₀.₅Zr₀.₅O₂, where that layer comes nearest to the defect. A formation energy has the Fermi level there, and exchanges atoms with O₂ molecules. Atoms keep their numbers in the clean stack. The near atoms' places count from the defect's centre, with z across the layers. Each is at its periodic image nearest that, so a bond may cross the cell's edge. An IAO charge is an atom's charge in our DFT code's intrinsic atomic orbitals. A distortion includes any shift of whole layers against each other, which so small a cell can exaggerate.", "the_site_in_the_clean_stack_in_HSE06": {"atoms": [{"atom": "O253", "bonds_angstrom": ["Al 1.811", "Al 1.820", "Hf 2.106"], "bond_angles_degrees": [98.9, 103.6, 148.5], "iao_charge": -0.86}], "distances_between_its_neighbours_angstrom": [2.99, 3.08, 3.49]}, "band_edges_eV": {"HSE06": {"orthorhombic Hf₀.₅Zr₀.₅O₂": {"valence": 0.0, "conduction": 5.57}, "amorphous Al₂O₃": {"valence": 0.36, "conduction": 5.79}}, "HISS": {"orthorhombic Hf₀.₅Zr₀.₅O₂": {"valence": 0.0, "conduction": 6.44}, "amorphous Al₂O₃": {"valence": 0.36, "conduction": 6.86}}, "TASK": {"orthorhombic Hf₀.₅Zr₀.₅O₂": {"valence": 0.0, "conduction": 5.2}, "amorphous Al₂O₃": {"valence": 0.46, "conduction": 6.58}}, "r²SCAN": {"orthorhombic Hf₀.₅Zr₀.₅O₂": {"valence": 0.0, "conduction": 4.45}, "amorphous Al₂O₃": {"valence": 0.44, "conduction": 4.82}}, "G₀W₀ from HSE06, in the bulk crystal, on HSE06's scale, with no like correction to the defect's levels": {"known_error": "G₀W₀'s edges aren't shown to be better than the hybrids'. It has no vertex terms or vibrations, its gap of Si is 1.41 eV, or 26% over the 1.12 measured at room temperature, and a start from r²SCAN made seven crystals' gaps 6 to 15% narrower.", "orthorhombic Hf₀.₅Zr₀.₅O₂": {"valence": -0.77, "conduction": 5.62}}}, "lowest held charges as the Fermi level rises through the gap of orthorhombic Hf₀.₅Zr₀.₅O₂": {"HSE06": ["+2", "+1", "0"], "HISS": ["+2", "+1", "0"], "TASK": ["+2", "+1", "0"], "r²SCAN": ["+2", "+1", "0"]}, "charge_transition_levels": [{"charges": "+2/+1", "eV": {"HSE06": 4.42, "HISS": 5.1, "TASK": 3.94, "r²SCAN": 3.6}, "against orthorhombic Hf₀.₅Zr₀.₅O₂": {"in the gap": ["HSE06", "HISS", "TASK", "r²SCAN"]}, "in_HSE06": {"both_charges_can_be_the_lowest": true, "mass_weighted_distortion_angstrom_root_u": 3.5, "from the edges of orthorhombic Hf₀.₅Zr₀.₅O₂, eV": {"over_valence": 4.42, "under_conduction": 1.15}, "from the edges of amorphous Al₂O₃, eV": {"over_valence": 4.06, "under_conduction": 1.38}, "at the fixed atoms of charge +1": {"vertical_level_eV": 2.82, "relaxation_energy_eV": 1.59}, "eV in a cell of twice the area": 4.42}}, {"charges": "+1/0", "eV": {"HSE06": 4.76, "HISS": 5.52, "TASK": 4.41, "r²SCAN": 4.04}, "against orthorhombic Hf₀.₅Zr₀.₅O₂": {"in the gap": ["HSE06", "HISS", "TASK", "r²SCAN"]}, "in_HSE06": {"both_charges_can_be_the_lowest": true, "mass_weighted_distortion_angstrom_root_u": 3.3, "from the edges of orthorhombic Hf₀.₅Zr₀.₅O₂, eV": {"over_valence": 4.76, "under_conduction": 0.81}, "from the edges of amorphous Al₂O₃, eV": {"over_valence": 4.4, "under_conduction": 1.03}, "at the fixed atoms of charge 0": {"vertical_level_eV": 3.44, "relaxation_energy_eV": 1.32}, "eV in a cell of twice the area": 4.77}}], "U = E(q+1) + E(q−1) − 2E(q), in eV, by q": {"+1": {"HSE06": 0.34, "HISS": 0.41, "TASK": 0.47, "r²SCAN": 0.44}}, "charge_states": [{"charge": "+2", "formation_energy_eV": {"HSE06": -2.71, "HISS": -3.66, "r²SCAN": -0.9}, "in_HSE06": {"net_spin_moment_mu_B": 0, "atoms": [{"atom": "Al200", "bonds_angstrom": {"O227": 1.825, "O283": 1.835, "O254": 1.861, "O261": 1.875, "O217": 1.916}, "iao_charge": 1.26, "iao_charge_in_the_clean_stack": 1.26}, {"atom": "Al180", "bonds_angstrom": {"O211": 1.735, "O137": 1.756, "O265": 1.758, "O237": 1.928, "O149": 2.086}, "iao_charge": 1.22, "iao_charge_in_the_clean_stack": 1.2}, {"atom": "Hf47", "bonds_angstrom": {"O120": 1.989, "O137": 2.039, "O130": 2.04, "O274": 2.088, "O261": 2.167, "O110": 2.179}, "iao_charge": 1.58, "iao_charge_in_the_clean_stack": 1.58}], "distances_across_the_defect_angstrom": {"Al180–Hf47": 3.26, "Al200–Hf47": 3.61, "Al200–Al180": 4.44}, "new_bonds_angstrom": {"Al153–O255": 2.19, "Al200–O254": 1.86}, "largest_move_of_a_host_atom_angstrom": {"within 5 Å": 0.71, "beyond": 0.2}, "included_correction_for_periodic_images_eV": 0.19, "near_atoms_angstrom": {"O261": [1.91, -0.06, -0.61], "Al180": [-2.0, -0.54, 0.1], "Hf47": [0.47, -0.87, -2.01], "O137": [-1.45, -1.24, -1.41], "Al200": [1.86, 1.65, 0.17], "O211": [-1.96, 0.25, 1.64], "O283": [0.53, 2.16, 1.32], "O149": [-2.15, 1.42, -0.59], "O274": [0.83, -2.49, -0.73], "Al192": [0.22, -2.63, 0.93], "O228": [1.36, -1.62, 1.86], "O237": [-1.54, -2.22, 0.93], "Al172": [2.65, -0.9, 0.93], "O130": [-0.54, 0.7, -2.83], "O227": [1.07, 2.58, -1.18], "O217": [2.79, 0.77, 1.6], "Al179": [-1.26, -0.16, 3.22], "O265": [-3.69, -0.59, -0.4], "O110": [1.92, -0.14, -3.46], "O120": [0.69, -2.35, -3.31], "O254": [3.53, 2.07, -0.55]}}, "change of HSE06's formation energy in a cell of twice the area, eV": -0.01}, {"charge": "+1", "formation_energy_eV": {"HSE06": 1.71, "HISS": 1.44, "r²SCAN": 2.7}, "in_HSE06": {"net_spin_moment_mu_B": 1, "atoms": [{"atom": "Al200", "bonds_angstrom": {"O227": 1.827, "O283": 1.837, "O254": 1.874, "O261": 1.883, "O217": 1.923}, "iao_charge": 1.24, "iao_charge_in_the_clean_stack": 1.26}, {"atom": "Al180", "bonds_angstrom": {"O211": 1.774, "O137": 1.815, "O265": 1.842, "O237": 1.939, "O149": 2.179}, "iao_charge": 1.0, "iao_charge_in_the_clean_stack": 1.2}, {"atom": "Hf47", "bonds_angstrom": {"O130": 2.046, "O120": 2.073, "O137": 2.081, "O274": 2.092, "O261": 2.205, "O110": 2.231}, "iao_charge": 1.45, "iao_charge_in_the_clean_stack": 1.58}], "distances_across_the_defect_angstrom": {"Al180–Hf47": 2.98, "Al200–Hf47": 3.51, "Al200–Al180": 4.28}, "new_bonds_angstrom": {"Al200–O254": 1.87}, "largest_move_of_a_host_atom_angstrom": {"within 5 Å": 0.7, "beyond": 0.14}, "hirshfeld_spins": {"Hf47": 0.31, "Al180": 0.24, "O137": 0.06, "Al192": 0.05}, "hyperfine_couplings_MHz": [{"atom": "Al180", "isotope": "Al-27", "isotropic": 203.5, "principal_values": [185.3, 185.7, 239.6]}, {"atom": "Hf47", "isotope": "Hf-177", "isotropic": 152.9, "principal_values": [136.3, 141.1, 181.3]}, {"atom": "O137", "isotope": "O-17", "isotropic": -32.5, "principal_values": [-50.4, -23.6, -23.5]}, {"atom": "O261", "isotope": "O-17", "isotropic": -17.1, "principal_values": [-24.1, -13.7, -13.5]}], "localised_orbitals": [{"eV": 3.39, "spin": "up", "filling": 1.0, "share_on_the_near_atoms": 0.89, "largest_shares": {"Al180": 0.26, "Hf47": 0.23, "O137": 0.08, "O261": 0.07}}], "included_correction_for_periodic_images_eV": 0.04, "near_atoms_angstrom": {"Al180": [-1.83, -0.54, 0.04], "Hf47": [0.43, -0.83, -1.88], "O261": [2.07, -0.07, -0.62], "Al200": [1.86, 1.62, 0.18], "O211": [-1.99, 0.26, 1.61], "O137": [-1.52, -1.44, -1.51], "O283": [0.56, 2.22, 1.33], "O149": [-2.16, 1.5, -0.65], "Al192": [0.26, -2.57, 0.93], "O274": [0.89, -2.51, -0.72], "O237": [-1.5, -2.22, 0.94], "O228": [1.44, -1.63, 1.89], "O130": [-0.62, 0.66, -2.82], "O227": [1.07, 2.54, -1.19], "Al172": [2.71, -0.88, 0.94], "O217": [2.79, 0.78, 1.63], "Al179": [-1.23, -0.14, 3.17], "O265": [-3.62, -0.55, -0.4], "O110": [1.89, -0.12, -3.42], "O120": [0.64, -2.34, -3.29], "O254": [3.53, 2.09, -0.53]}}, "change of HSE06's formation energy in a cell of twice the area, eV": -0.01}, {"charge": "0", "formation_energy_eV": {"HSE06": 6.47, "HISS": 6.96, "r²SCAN": 6.74}, "in_HSE06": {"net_spin_moment_mu_B": 0, "atoms": [{"atom": "Al200", "bonds_angstrom": {"O227": 1.825, "O283": 1.841, "O261": 1.884, "O254": 1.896, "O217": 1.936}, "iao_charge": 1.23, "iao_charge_in_the_clean_stack": 1.26}, {"atom": "Al180", "bonds_angstrom": {"O211": 1.801, "O137": 1.896, "O237": 1.9, "O265": 1.944}, "bond_angles_degrees": [83.9, 86.4, 89.7, 91.8, 105.9, 172.6], "iao_charge": 0.78, "iao_charge_in_the_clean_stack": 1.2}, {"atom": "Hf47", "bonds_angstrom": {"O130": 2.063, "O274": 2.096, "O137": 2.098, "O120": 2.152, "O261": 2.22, "O110": 2.311}, "iao_charge": 1.36, "iao_charge_in_the_clean_stack": 1.58}, {"atom": "O149", "bonds_angstrom": {"Al161": 1.99, "Hf49": 2.09, "Zr42": 2.165}, "bond_angles_degrees": [93.8, 105.9, 152.1], "iao_charge": -0.8, "iao_charge_in_the_clean_stack": -0.81}], "distances_across_the_defect_angstrom": {"Al180–Hf47": 2.79, "Al200–Hf47": 3.43, "Al200–Al180": 4.14}, "new_bonds_angstrom": {"Al200–O254": 1.9}, "broken_bonds_angstrom": {"O149–Al180": 2.55}, "largest_move_of_a_host_atom_angstrom": {"within 5 Å": 0.65, "beyond": 0.13}, "localised_orbitals": [{"eV": 3.87, "spin": "both", "filling": 1.0, "share_on_the_near_atoms": 0.89, "largest_shares": {"Al180": 0.3, "Hf47": 0.22, "O137": 0.07, "Al192": 0.05}}], "included_correction_for_periodic_images_eV": 0.0, "near_atoms_angstrom": {"Al180": [-1.66, -0.64, 0.07], "Hf47": [0.4, -0.83, -1.79], "O261": [2.13, -0.09, -0.62], "Al200": [1.82, 1.58, 0.18], "O211": [-2.02, 0.25, 1.6], "Al192": [0.28, -2.5, 0.9], "O137": [-1.51, -1.66, -1.52], "O283": [0.59, 2.28, 1.35], "O274": [0.99, -2.53, -0.72], "O149": [-2.24, 1.73, -0.68], "O237": [-1.5, -2.28, 1.01], "O130": [-0.69, 0.61, -2.78], "O228": [1.51, -1.66, 1.93], "O227": [1.06, 2.51, -1.2], "Al172": [2.74, -0.9, 0.94], "O217": [2.79, 0.78, 1.65], "Al179": [-1.22, -0.12, 3.14], "Zr42": [-0.89, 2.62, -2.12], "O265": [-3.54, -0.5, -0.44], "Al161": [-3.11, 1.68, 1.11], "O110": [1.88, -0.12, -3.41], "O120": [0.63, -2.36, -3.29], "O254": [3.51, 2.09, -0.52], "Hf49": [-4.0, 1.32, -1.71]}}, "change of HSE06's formation energy in a cell of twice the area, eV": 0.0, "higher_forms_without_the_electronic_search": {"HSE06": [{"eV_higher": 0.03, "net_spin_moment_mu_B": 0}], "r²SCAN": [{"eV_higher": 0.07, "net_spin_moment_mu_B": 0}, {"eV_higher": 0.58, "net_spin_moment_mu_B": 0, "new_bonds_angstrom": {"Al161–O265": 2.0, "Al200–O254": 1.85}, "broken_bonds_angstrom": {"Zr43–O265": 2.84, "O149–Al180": 3.07}}]}}], "to_add_to_HSE06's_formation_energies_eV": {"with O from amorphous Al₂O₃ that is in equilibrium with the element Al": -5.0}, "agreement_of_the_functionals": {"formation_energies_of_one_sign": "3 of 3"}, "run_times": ["r²SCAN relaxation in our DFT code, 14 runs (284 to 285 atoms): 143 to 477 s each on 16 vCPUs (AMD EPYC).", "search of the defect's forms with the learned potential PET-MAD, 2 runs (284 atoms): 206 to 379 s each on 16 vCPUs (AMD EPYC).", "r²SCAN single point with a search for lower states in our DFT code, 4 runs (284 to 285 atoms): 300 to 779 s each on 16 vCPUs (AMD EPYC).", "r²SCAN rough single points on the proposed forms in our DFT code (284 atoms): 209 s on 16 vCPUs (AMD EPYC).", "relaxations with a learned potential, and not DFT, 6 runs (284 atoms): 7 to 19 s each on one shared H100.", "HSE06 relaxation in our DFT code, 4 runs (284 to 285 atoms): 685 to 824 s each on 16 vCPUs (AMD EPYC, AMD EPYC 9755).", "HSE06 single point with a search for lower states in our DFT code (285 atoms): 51 s on one H200.", "HSE06 relaxation in our DFT code (284 atoms): 1,491 s on 32 vCPUs (Intel Xeon).", "HSE06 single point with a search for lower states in our DFT code, 3 runs (284 atoms): 51 to 72 s each on one H100.", "HISS single point with a search for lower states in our DFT code, 3 runs (284 atoms): 1,507 to 3,506 s each on 32 vCPUs (AMD EPYC, Intel Xeon).", "HISS single point with a search for lower states in our DFT code (285 atoms): 72 s on one H200.", "TASK single point with a search for lower states in our DFT code, 4 runs (284 to 285 atoms): 287 to 2,453 s each on 16 vCPUs (AMD EPYC, Intel Xeon).", "HSE06 single point with a search for lower states in our DFT code, 2 runs (284 atoms): 1,636 to 1,901 s each on 32 vCPUs (AMD EPYC 9755).", "HSE06 relaxation in our DFT code, 4 runs (569 to 570 atoms): 32 to 114 s each on one H100."]}